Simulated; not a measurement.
{"material": "MoAl₅ on AlN(0001)", "family": "contacts to nitride semiconductors", "design": {"semiconductor": "AlN", "face": "(0001)", "contact": "MoAl5"}, "name": "MoAl₅ on AlN(0001)", "semiconductor": "AlN", "semiconductor_face": "(0001)", "contact": "MoAl5", "contact_structure": "relaxed from COD 1522874", "contact_space_group": "P6_322", "spin": "none, so any magnetic order is left out", "terminating_element": null, "segregated_element": null, "method": "Periodic cells of alternating semiconductor and contact, each with two interfaces and its own orientation of the contact, which takes the strain. The learned potential PET-MAD chose each cell's endings and arrangement. Our DFT code then relaxed all but the semiconductor's middle in r²SCAN (PAW, 480 eV). A barrier joins r²SCAN's Fermi level to the bulk's HSE06 band edges through the electrostatic potential in that middle, with spin–orbit coupling in the valence edge. It is the named face's, and the interface energy is the mean of that face's and the opposite one's. The interface energy is against the bulk semiconductor and the strained contact, whose strain energy is the learned potential's, at the chemical potentials given, which are in the middle of any range that is left free, and against the pure element for any added atoms. That with no reservoir has each cell at the potentials that favour it least, of those that the two crystals allow. A relaxation has settled once its forces are under 0.12 eV/Å and the next step promises under 0.03 eV, or once they are under 0.35 eV/Å and two steps have gained under 0.03 eV.", "check_against_measurements": {"summary": "This method failed its comparison with measurements on such contacts. Against published electron barriers of 13 contacts on GaN and AlN, it was 1.16 eV off (root mean square), though studies of n-type and p-type layers differ by more than that among themselves. Within one study, the difference between two contacts was 1.00 eV off, which is worse than the 0.42 eV of predicting none. AlGaN₂, BN, most compounds and interface energies are unchecked. That comparison came before the search was made to favour stoichiometric faces, and a rerun of most of its cases was still worse than predicting none. The calculated gaps of GaN and AlN are 3.15 and 5.61 eV, against a measured 3.43 (Liu et al., MRS Proceedings) and 6.02 (Physical Review B 82, 075208, 2010). So these values are this method's, and aren't known to be a real contact's.", "properties": {}}, "notes": ["on this polar face the barrier is rough, as the potential's slope in the semiconductor's middle is followed in a straight line to the face", "every interface is clean and at 0 K; the search lets the outer 3 to 4 Å of each crystal mix, which for a reactive metal can take up most or all of the contact, as that may be only 11 Å thick", "the search is short and can miss the lowest arrangement, and the barriers have no image lowering or band bending", "the k-mesh is shifted to leave out the zone's centre, so states at a band's very edge aren't sampled; a negative barrier means that the Fermi level lies in the band, and its size is rough", "VASP supplied the band edges' small steps from the k-mesh to the true extrema, and the spin–orbit shift", "in choosing the cells, any more or less N than a stoichiometric face has was priced at whichever end of the semiconductor's range of chemical potentials favours it least", "the search could add or remove outer atoms, so the element that meets the contact needn't be the one that usually ends this face"], "electron_barrier_eV": 2.4, "hole_barrier_eV": 3.21, "hse06_band_gap_eV": 5.61, "interface_energy_J_per_m2": 1.82, "interface_energy_with_no_reservoir_J_per_m2": 1.97, "values_are": "means over the cells", "cells_without_a_result": 0, "barrier_standard_error_eV": 0.19, "barrier_standard_error_is": "from the 0.27 eV by which such a contact's cells usually scatter", "chemical_potentials_against_the_elements_eV": {"Al": -0.16, "N": -3.1, "Mo": -0.8}, "cells": [{"contact_face": "(0001)", "contact_strains_percent": [-2.6, -2.6], "area_angstrom2": 58.5, "formula": "Al130Mo12N63", "electron_barrier_eV": 2.39, "hole_barrier_eV": 3.22, "interface_energy_J_per_m2": 1.82, "rough_electron_barrier_at_the_opposite_face_eV": 2.17, "k_mesh": [4, 4, 1], "largest_force_eV_per_angstrom": 0.103, "relaxation_settled": true, "thickest_mixed_layer_angstrom": 0.0, "contact_atoms": 79, "contact_atoms_over_3.6_angstrom_from_the_semiconductors": 63, "structure_from_the_learned_potential": {"lattice_angstrom": [[-1.553, -8.069, 0.0], [6.212, -5.38, 0.0], [-2.716, 3.675, 42.834]], "species": ["Al", "Mo", "Mo", "Al", "Al", "Al", "Al", "Mo", "Al", "Al", "Al", "Al", "Al", "Al", "Al", "Al", "N", "N", "N", "N", "N", "N", "N", "Al", "Al", "Al", "Al", "Al", "Al", "Al", "N", "N", "N", "N", "N", "N", "N", "Al", "Al", "Al", "Al", "Al", "Al", "Al", "N", "N", "N", "N", "N", "N", "N", "Al", "Al", "Al", "Al", "Al", "Al", "Al", "N", "N", "N", "N", "N", "N", "N", "Al", "Al", "Al", "Al", "Al", "Al", "Al", "N", "N", "N", "N", "N", "N", "N", "Al", "Al", "Al", "Al", "Al", "Al", "Al", "N", "N", "N", "N", "N", "N", "N", "Al", "Al", "Al", "Al", "Al", "Al", "Al", "N", "N", "N", "N", "N", "N", "N", "Al", "Al", "Al", "Al", "Al", "Al", "Al", "N", "N", "N", "N", "N", "N", "N", "Al", "Al", "Al", "Al", "Al", "Al", "Al", "N", "N", "N", "N", "N", "N", "N", "Al", "Al", "Al", "Al", "Al", "Al", "Al", "Al", "Al", "Al", "Al", "Al", "Al", "Al", "Al", "Al", "Al", "Al", "Al", "Al", "Al", "Al", "Mo", "Mo", "Mo", "Al", "Al", "Al", "Al", "Al", "Al", "Al", "Al", "Al", "Al", "Al", "Al", "Al", "Al", "Al", "Mo", "Mo", "Mo", "Al", "Al", "Al", "Al", "Al", "Al", "Al", "Al", "Al", "Al", "Al", "Al", "Al", "Al", "Al", "Mo", "Mo", "Mo", "Al", "Al", "Al", "Al", "Al", "Al", "Al", "Al", "Al"], "cartesian_positions_angstrom": [[2.608, -10.913, -14.518], [4.767, -12.547, -14.442], [1.678, -3.799, -14.38], [3.864, -5.505, -14.371], [1.174, -6.425, -14.32], [5.864, -7.25, -14.27], [5.277, -9.901, -14.297], [3.199, -8.215, -14.245], [0.602, -9.123, -14.212], [3.57, -10.521, -12.248], [2.627, -5.324, -12.22], [0.079, -0.207, -12.171], [1.356, -2.572, -12.158], [0.017, -5.513, -12.136], [4.715, -8.033, -12.125], [1.578, -7.994, -12.127], [3.134, -10.748, -10.376], [3.087, -5.373, -10.359], [1.556, -2.702, -10.275], [6.202, -5.378, -10.282], [1.565, -8.081, -10.243], [4.645, -8.072, -10.241], [-0.001, -5.392, -10.245], [3.128, -3.575, -9.72], [4.638, -6.264, -9.677], [4.654, -11.665, -9.659], [-0.001, -8.972, -9.652], [3.107, -8.978, -9.643], [-0.0, -3.594, -9.642], [1.552, -6.282, -9.641], [3.119, -3.586, -7.829], [4.648, -6.27, -7.801], [4.652, -11.658, -7.789], [-0.003, -8.966, -7.782], [3.104, -8.979, -7.778], [0.002, -3.587, -7.776], [1.559, -6.275, -7.776], [1.561, -2.693, -7.173], [4.657, -8.067, -7.167], [3.107, -5.371, -7.164], [6.206, -5.383, -7.166], [-0.002, -5.381, -7.16], [3.104, -10.766, -7.157], [1.552, -8.073, -7.158], [3.104, -10.763, -5.279], [1.553, -8.071, -5.279], [-0.002, -5.382, -5.28], [4.658, -8.068, -5.284], [3.106, -5.376, -5.284], [1.558, -2.693, -5.289], [-0.002, -0.003, -5.284], [3.105, -3.586, -4.666], [-0.001, -8.969, -4.672], [4.658, -11.659, -4.668], [3.106, -8.966, -4.67], [1.553, -6.276, -4.67], [0.0, -3.586, -4.673], [4.657, -6.276, -4.669], [3.106, -3.586, -2.781], [0.0, -8.966, -2.781], [4.659, -11.656, -2.781], [3.106, -8.966, -2.781], [1.553, -6.276, -2.781], [0.0, -3.586, -2.781], [4.659, -6.276, -2.781], [3.106, -10.759, -2.193], [1.553, -8.069, -2.193], [0.0, -5.38, -2.193], [4.659, -8.069, -2.193], [3.106, -5.38, -2.193], [1.553, -2.69, -2.193], [0.0, 0.0, -2.193], [3.106, -10.759, -0.294], [1.553, -8.069, -0.294], [0.0, -5.38, -0.294], [4.659, -8.069, -0.294], [3.106, -5.38, -0.294], [1.553, -2.69, -0.294], [0.0, 0.0, -0.294], [3.106, -3.586, 0.294], [0.0, -8.966, 0.294], [4.659, -11.656, 0.294], [3.106, -8.966, 0.294], [1.553, -6.276, 0.294], [0.0, -3.586, 0.294], [4.659, -6.276, 0.294], [3.106, -3.586, 2.193], [0.0, -8.966, 2.193], [4.659, -11.656, 2.193], [3.106, -8.966, 2.193], [1.553, -6.276, 2.193], [0.0, -3.586, 2.193], [4.659, -6.276, 2.193], [3.106, -10.759, 2.781], [1.553, -8.069, 2.781], [0.0, -5.38, 2.781], [4.659, -8.069, 2.781], [3.106, -5.38, 2.781], [1.553, -2.69, 2.781], [0.0, 0.0, 2.781], [3.107, -10.758, 4.691], [1.55, -8.069, 4.69], [-0.0, -5.381, 4.69], [4.658, -8.069, 4.693], [3.105, -5.381, 4.691], [1.551, -2.688, 4.691], [0.0, 0.001, 4.69], [3.105, -3.586, 5.253], [-0.001, -8.964, 5.264], [4.66, -11.656, 5.263], [3.102, -8.964, 5.259], [1.551, -6.277, 5.263], [-0.001, -3.589, 5.259], [4.661, -6.274, 5.26], [3.105, -3.585, 7.166], [3.099, -8.961, 7.178], [-0.001, -3.592, 7.178], [4.664, -6.272, 7.179], [4.659, -11.656, 7.184], [-0.001, -8.963, 7.185], [1.551, -6.276, 7.184], [4.657, -8.068, 7.721], [1.552, -2.692, 7.724], [3.102, -10.756, 7.725], [3.107, -5.376, 7.724], [-0.002, -5.383, 7.749], [-1.55, -8.066, 7.751], [1.548, -8.066, 7.75], [4.656, -8.069, 9.641], [3.088, -10.749, 9.643], [1.55, -2.706, 9.641], [3.116, -5.37, 9.642], [-0.006, -5.385, 9.684], [-1.548, -8.068, 9.689], [1.546, -8.064, 9.688], [-0.009, -3.587, 10.225], [4.658, -6.28, 10.225], [3.105, -8.958, 10.233], [3.102, -3.585, 10.224], [1.57, -6.256, 10.269], [4.627, -11.646, 10.271], [0.004, -8.995, 10.27], [0.99, -10.144, 12.834], [2.045, -4.874, 12.837], [3.167, -11.974, 12.843], [1.574, -7.423, 12.841], [-0.979, -8.46, 12.853], [-0.602, -5.732, 12.848], [4.129, -6.61, 12.902], [0.002, -3.008, 12.909], [3.634, -9.304, 12.907], [2.041, -8.986, 15.069], [0.515, -4.536, 15.071], [5.188, -5.393, 15.073], [-0.004, -7.202, 15.082], [3.1, -3.614, 15.109], [4.654, -8.097, 15.119], [2.597, -6.297, 15.163], [1.029, -1.842, 15.166], [4.116, -10.78, 15.168], [3.63, -5.104, 17.353], [5.181, -9.589, 17.356], [0.512, -8.693, 17.356], [3.096, -7.813, 17.356], [4.653, -12.287, 17.358], [1.544, -3.333, 17.356], [5.678, -6.895, 17.358], [1.025, -6.007, 17.356], [2.568, -10.48, 17.355], [4.648, -8.098, 19.576], [-0.01, -7.201, 19.578], [3.096, -3.615, 19.578], [2.582, -6.302, 19.586], [4.131, -10.786, 19.587], [1.029, -1.823, 19.587], [5.168, -5.41, 19.592], [0.508, -4.516, 19.592], [2.06, -8.997, 19.589], [1.546, -7.497, 21.804], [3.096, -11.982, 21.814], [-0.01, -3.015, 21.81], [-1.046, -8.402, 21.806], [2.057, -4.81, 21.814], [3.615, -9.298, 21.809], [4.123, -6.603, 21.81], [-0.536, -5.702, 21.809], [1.021, -10.186, 21.81], [4.65, -8.099, 24.047], [-0.012, -7.194, 24.014], [3.096, -3.608, 24.038], [5.159, -5.418, 24.028], [0.5, -4.503, 24.043], [2.073, -8.989, 24.02], [2.572, -6.301, 24.042], [4.124, -10.786, 24.049], [1.024, -1.823, 24.037], [3.617, -5.105, 26.267], [5.16, -9.604, 26.301], [0.521, -8.708, 26.193], [3.113, -7.765, 26.256], [4.608, -12.292, 26.217], [1.55, -3.341, 26.284], [5.704, -6.925, 26.27], [1.025, -6.006, 26.259], [2.588, -10.47, 26.275]]}, "structure_relaxed_in_r2scan": {"lattice_angstrom": [[-1.553, -8.069, 0.0], [6.212, -5.38, 0.0], [-2.63, 3.553, 42.877]], "species": ["Al", "Mo", "Mo", "Al", "Al", "Al", "Al", "Mo", "Al", "Al", "Al", "Al", "Al", "Al", "Al", "Al", "N", "N", "N", "N", "N", "N", "N", "Al", "Al", "Al", "Al", "Al", "Al", "Al", "N", "N", "N", "N", "N", "N", "N", "Al", "Al", "Al", "Al", "Al", "Al", "Al", "N", "N", "N", "N", "N", "N", "N", "Al", "Al", "Al", "Al", "Al", "Al", "Al", "N", "N", "N", "N", "N", "N", "N", "Al", "Al", "Al", "Al", "Al", "Al", "Al", "N", "N", "N", "N", "N", "N", "N", "Al", "Al", "Al", "Al", "Al", "Al", "Al", "N", "N", "N", "N", "N", "N", "N", "Al", "Al", "Al", "Al", "Al", "Al", "Al", "N", "N", "N", "N", "N", "N", "N", "Al", "Al", "Al", "Al", "Al", "Al", "Al", "N", "N", "N", "N", "N", "N", "N", "Al", "Al", "Al", "Al", "Al", "Al", "Al", "N", "N", "N", "N", "N", "N", "N", "Al", "Al", "Al", "Al", "Al", "Al", "Al", "Al", "Al", "Al", "Al", "Al", "Al", "Al", "Al", "Al", "Al", "Al", "Al", "Al", "Al", "Al", "Mo", "Mo", "Mo", "Al", "Al", "Al", "Al", "Al", "Al", "Al", "Al", "Al", "Al", "Al", "Al", "Al", "Al", "Al", "Mo", "Mo", "Mo", "Al", "Al", "Al", "Al", "Al", "Al", "Al", "Al", "Al", "Al", "Al", "Al", "Al", "Al", "Al", "Mo", "Mo", "Mo", "Al", "Al", "Al", "Al", "Al", "Al", "Al", "Al", "Al"], "cartesian_positions_angstrom": [[2.509, -10.75, -14.478], [4.663, -12.403, -14.389], [1.605, -3.684, -14.426], [3.762, -5.351, -14.4], [1.08, -6.312, -14.375], [5.76, -7.117, -14.237], [5.208, -9.771, -14.306], [3.125, -8.064, -14.225], [0.499, -9.007, -14.188], [3.634, -10.624, -12.245], [2.592, -5.488, -12.224], [0.189, -0.149, -12.125], [1.315, -2.544, -12.13], [0.016, -5.372, -12.096], [4.756, -8.153, -12.08], [1.489, -7.961, -12.068], [3.137, -10.757, -10.363], [3.088, -5.381, -10.35], [1.55, -2.704, -10.234], [6.205, -5.373, -10.224], [1.571, -8.086, -10.172], [4.643, -8.061, -10.182], [-0.006, -5.385, -10.155], [3.126, -3.587, -9.745], [4.637, -6.26, -9.68], [4.654, -11.661, -9.642], [-0.0, -8.976, -9.652], [3.111, -8.987, -9.646], [-0.005, -3.587, -9.625], [1.557, -6.281, -9.642], [3.121, -3.59, -7.813], [4.647, -6.27, -7.772], [4.651, -11.66, -7.75], [-0.002, -8.968, -7.752], [3.108, -8.988, -7.75], [0.004, -3.582, -7.737], [1.565, -6.273, -7.747], [1.567, -2.694, -7.18], [4.656, -8.067, -7.174], [3.11, -5.37, -7.169], [6.206, -5.387, -7.17], [0.0, -5.381, -7.17], [3.102, -10.77, -7.159], [1.556, -8.074, -7.173], [3.104, -10.764, -5.265], [1.555, -8.071, -5.271], [-0.001, -5.383, -5.27], [4.658, -8.067, -5.271], [3.108, -5.375, -5.271], [1.561, -2.694, -5.276], [-0.001, -0.004, -5.27], [3.106, -3.587, -4.673], [0.002, -8.969, -4.684], [4.66, -11.659, -4.679], [3.107, -8.966, -4.68], [1.554, -6.277, -4.682], [0.001, -3.587, -4.686], [4.658, -6.276, -4.679], [3.106, -3.586, -2.781], [0.0, -8.966, -2.781], [4.659, -11.656, -2.781], [3.106, -8.966, -2.781], [1.553, -6.276, -2.781], [0.0, -3.586, -2.781], [4.659, -6.276, -2.781], [3.106, -10.759, -2.193], [1.553, -8.069, -2.193], [0.0, -5.38, -2.193], [4.659, -8.069, -2.193], [3.106, -5.38, -2.193], [1.553, -2.69, -2.193], [0.0, 0.0, -2.193], [3.106, -10.759, -0.294], [1.553, -8.069, -0.294], [0.0, -5.38, -0.294], [4.659, -8.069, -0.294], [3.106, -5.38, -0.294], [1.553, -2.69, -0.294], [0.0, 0.0, -0.294], [3.106, -3.586, 0.294], [0.0, -8.966, 0.294], [4.659, -11.656, 0.294], [3.106, -8.966, 0.294], [1.553, -6.276, 0.294], [0.0, -3.586, 0.294], [4.659, -6.276, 0.294], [3.106, -3.586, 2.193], [0.0, -8.966, 2.193], [4.659, -11.656, 2.193], [3.106, -8.966, 2.193], [1.553, -6.276, 2.193], [0.0, -3.586, 2.193], [4.659, -6.276, 2.193], [3.106, -10.759, 2.781], [1.553, -8.069, 2.781], [0.0, -5.38, 2.781], [4.659, -8.069, 2.781], [3.106, -5.38, 2.781], [1.553, -2.69, 2.781], [0.0, 0.0, 2.781], [3.108, -10.759, 4.68], [1.551, -8.069, 4.679], [0.0, -5.382, 4.68], [4.659, -8.071, 4.681], [3.105, -5.383, 4.68], [1.551, -2.688, 4.68], [0.002, 0.001, 4.68], [3.106, -3.587, 5.26], [0.0, -8.964, 5.275], [4.661, -11.657, 5.274], [3.102, -8.964, 5.27], [1.551, -6.279, 5.275], [-0.0, -3.59, 5.269], [4.662, -6.276, 5.268], [3.106, -3.588, 7.151], [3.1, -8.961, 7.169], [-0.0, -3.594, 7.168], [4.665, -6.276, 7.165], [4.662, -11.659, 7.177], [0.001, -8.963, 7.178], [1.549, -6.28, 7.179], [4.66, -8.071, 7.749], [1.556, -2.695, 7.744], [3.101, -10.759, 7.744], [3.108, -5.379, 7.742], [-0.002, -5.383, 7.78], [-1.553, -8.07, 7.776], [1.551, -8.069, 7.785], [4.662, -8.072, 9.641], [3.087, -10.754, 9.635], [1.562, -2.708, 9.638], [3.119, -5.373, 9.634], [-0.006, -5.386, 9.695], [-1.553, -8.074, 9.691], [1.548, -8.067, 9.706], [-0.001, -3.58, 10.266], [4.65, -6.29, 10.261], [3.121, -8.966, 10.274], [3.108, -3.594, 10.258], [1.578, -6.249, 10.313], [4.619, -11.648, 10.303], [-0.002, -9.005, 10.3], [1.001, -10.148, 12.855], [2.02, -4.887, 12.822], [3.179, -11.985, 12.822], [1.585, -7.449, 12.879], [-0.985, -8.461, 12.895], [-0.592, -5.748, 12.879], [4.108, -6.604, 12.885], [0.034, -3.016, 12.879], [3.628, -9.34, 12.884], [2.058, -8.972, 15.1], [0.515, -4.52, 15.094], [5.186, -5.392, 15.098], [-0.011, -7.198, 15.166], [3.082, -3.612, 15.166], [4.646, -8.093, 15.16], [2.605, -6.275, 15.17], [1.03, -1.837, 15.187], [4.098, -10.771, 15.166], [3.629, -5.104, 17.374], [5.174, -9.587, 17.371], [0.509, -8.694, 17.379], [3.088, -7.795, 17.372], [4.643, -12.269, 17.376], [1.533, -3.316, 17.381], [5.682, -6.886, 17.374], [1.041, -5.992, 17.379], [2.574, -10.467, 17.375], [4.647, -8.093, 19.596], [-0.01, -7.193, 19.605], [3.096, -3.61, 19.612], [2.578, -6.296, 19.608], [4.125, -10.78, 19.612], [1.021, -1.818, 19.611], [5.168, -5.396, 19.597], [0.504, -4.509, 19.601], [2.055, -8.985, 19.604], [1.555, -7.502, 21.839], [3.107, -11.989, 21.842], [-0.0, -3.018, 21.839], [-1.052, -8.404, 21.833], [2.052, -4.815, 21.843], [3.607, -9.304, 21.837], [4.131, -6.6, 21.835], [-0.531, -5.7, 21.843], [1.026, -10.183, 21.841], [4.646, -8.101, 24.074], [-0.013, -7.191, 24.06], [3.093, -3.603, 24.077], [5.159, -5.41, 24.054], [0.505, -4.502, 24.083], [2.071, -8.987, 24.068], [2.574, -6.297, 24.066], [4.127, -10.786, 24.078], [1.03, -1.809, 24.071], [3.61, -5.088, 26.299], [5.164, -9.62, 26.329], [0.522, -8.682, 26.261], [3.112, -7.746, 26.3], [4.599, -12.274, 26.267], [1.532, -3.325, 26.323], [5.713, -6.907, 26.278], [1.038, -5.988, 26.313], [2.583, -10.446, 26.332]]}}, {"contact_face": "(0001)", "contact_strains_percent": [-2.6, -2.6], "area_angstrom2": 58.5, "formula": "Al115Mo9N63", "electron_barrier_eV": 2.4, "hole_barrier_eV": 3.2, "interface_energy_J_per_m2": 1.82, "rough_electron_barrier_at_the_opposite_face_eV": 2.15, "k_mesh": [4, 4, 1], "largest_force_eV_per_angstrom": 0.089, "relaxation_settled": true, "thickest_mixed_layer_angstrom": 0.0, "contact_atoms": 61, "contact_atoms_over_3.6_angstrom_from_the_semiconductors": 45, "structure_from_the_learned_potential": {"lattice_angstrom": [[-1.553, 8.069, 0.0], [-6.212, -5.38, 0.0], [-1.326, 3.207, 38.393]], "species": ["Al", "Mo", "Mo", "Al", "Al", "Al", "Al", "Mo", "Al", "Al", "Al", "Al", "Al", "Al", "Al", "Al", "N", "N", "N", "N", "N", "N", "N", "Al", "Al", "Al", "Al", "Al", "Al", "Al", "N", "N", "N", "N", "N", "N", "N", "Al", "Al", "Al", "Al", "Al", "Al", "Al", "N", "N", "N", "N", "N", "N", "N", "Al", "Al", "Al", "Al", "Al", "Al", "Al", "N", "N", "N", "N", "N", "N", "N", "Al", "Al", "Al", "Al", "Al", "Al", "Al", "N", "N", "N", "N", "N", "N", "N", "Al", "Al", "Al", "Al", "Al", "Al", "Al", "N", "N", "N", "N", "N", "N", "N", "Al", "Al", "Al", "Al", "Al", "Al", "Al", "N", "N", "N", "N", "N", "N", "N", "Al", "Al", "Al", "Al", "Al", "Al", "Al", "N", "N", "N", "N", "N", "N", "N", "Al", "Al", "Al", "Al", "Al", "Al", "Al", "N", "N", "N", "N", "N", "N", "N", "Al", "Al", "Al", "Al", "Al", "Al", "Al", "Al", "Al", "Al", "Al", "Al", "Al", "Al", "Al", "Al", "Al", "Al", "Al", "Al", "Al", "Al", "Mo", "Mo", "Mo", "Al", "Al", "Al", "Al", "Al", "Al", "Al", "Al", "Al", "Al", "Al", "Al", "Al", "Al", "Al", "Mo", "Mo", "Mo", "Al", "Al", "Al", "Al", "Al", "Al", "Al", "Al", "Al"], "cartesian_positions_angstrom": [[-4.292, 3.068, -14.529], [-3.945, 0.375, -14.44], [-2.206, 4.72, -14.391], [-1.832, 1.994, -14.393], [-5.883, -1.516, -14.308], [-6.482, 1.268, -14.303], [-1.312, -0.608, -14.276], [-5.37, -4.162, -14.242], [-3.269, -2.367, -14.209], [-5.065, 2.406, -12.258], [-1.324, 3.098, -12.229], [-2.979, -0.215, -12.174], [-3.099, 5.589, -12.157], [-6.136, -0.054, -12.135], [-4.726, -2.682, -12.131], [-0.063, -0.033, -12.116], [-4.682, 2.67, -10.385], [-1.546, 2.712, -10.359], [-3.106, -0.002, -10.287], [-3.097, 5.365, -10.268], [-4.658, -2.705, -10.253], [-6.204, -0.009, -10.24], [-6.207, -5.366, -10.229], [-3.107, 1.802, -9.738], [-4.655, 4.456, -9.69], [-6.223, -3.577, -9.649], [-6.214, 1.786, -9.643], [-4.648, -0.903, -9.64], [-1.554, -0.9, -9.641], [-1.553, 4.487, -9.638], [-3.105, 1.802, -7.84], [-4.658, 4.468, -7.807], [-6.222, -3.58, -7.781], [-6.206, 1.794, -7.776], [-1.554, 4.48, -7.776], [-4.652, -0.899, -7.776], [-1.555, -0.9, -7.775], [-3.104, 0.01, -7.171], [-4.651, 2.686, -7.167], [-4.656, -2.696, -7.167], [-3.113, 5.375, -7.163], [-1.562, 2.688, -7.161], [-0.001, 0.001, -7.161], [-6.208, -0.003, -7.156], [-4.657, -2.694, -5.285], [-6.212, -0.002, -5.278], [-3.106, 0.006, -5.288], [-4.655, 2.687, -5.285], [0.001, -0.0, -5.281], [-1.558, 2.687, -5.282], [-3.109, 5.378, -5.282], [-6.212, -3.587, -4.67], [-1.555, 4.482, -4.67], [-4.657, -0.898, -4.672], [-6.211, 1.792, -4.67], [-1.554, -0.896, -4.672], [-3.106, 1.792, -4.665], [-4.659, 4.481, -4.669], [-6.212, -3.586, -2.781], [-1.553, 4.483, -2.781], [-4.659, -0.897, -2.781], [-6.212, 1.793, -2.781], [-1.553, -0.897, -2.781], [-3.106, 1.793, -2.781], [-4.659, 4.483, -2.781], [-4.659, -2.69, -2.193], [-6.212, 0.0, -2.193], [-3.106, 0.0, -2.193], [-4.659, 2.69, -2.193], [0.0, 0.0, -2.193], [-1.553, 2.69, -2.193], [-3.106, 5.38, -2.193], [-4.659, -2.69, -0.294], [-6.212, 0.0, -0.294], [-3.106, 0.0, -0.294], [-4.659, 2.69, -0.294], [0.0, 0.0, -0.294], [-1.553, 2.69, -0.294], [-3.106, 5.38, -0.294], [-6.212, -3.586, 0.294], [-1.553, 4.483, 0.294], [-4.659, -0.897, 0.294], [-6.212, 1.793, 0.294], [-1.553, -0.897, 0.294], [-3.106, 1.793, 0.294], [-4.659, 4.483, 0.294], [-6.212, -3.586, 2.193], [-1.553, 4.483, 2.193], [-4.659, -0.897, 2.193], [-6.212, 1.793, 2.193], [-1.553, -0.897, 2.193], [-3.106, 1.793, 2.193], [-4.659, 4.483, 2.193], [-4.659, -2.69, 2.781], [-6.212, 0.0, 2.781], [-3.106, 0.0, 2.781], [-4.659, 2.69, 2.781], [0.0, 0.0, 2.781], [-1.553, 2.69, 2.781], [-3.106, 5.38, 2.781], [-4.66, -2.692, 4.691], [-6.213, 0.0, 4.692], [-3.105, -0.001, 4.692], [-4.658, 2.691, 4.692], [-0.001, 0.002, 4.691], [-1.551, 2.69, 4.69], [-3.106, 5.38, 4.688], [-6.212, -3.586, 5.264], [-1.556, 4.483, 5.262], [-4.66, -0.898, 5.257], [-6.214, 1.795, 5.258], [-1.551, -0.898, 5.262], [-3.104, 1.795, 5.257], [-4.657, 4.486, 5.262], [-3.101, 1.797, 7.173], [-4.659, -0.9, 7.175], [-6.215, 1.798, 7.176], [-4.657, 4.49, 7.18], [-1.549, -0.898, 7.18], [-1.557, 4.482, 7.18], [-6.211, -3.585, 7.189], [-4.657, 2.694, 7.722], [-3.105, 0.001, 7.721], [-6.213, 0.002, 7.723], [-1.553, 2.694, 7.741], [-4.655, -2.69, 7.741], [-0.003, 0.0, 7.742], [-3.105, 5.382, 7.756], [-3.114, 0.005, 9.632], [-4.658, 2.688, 9.633], [-6.21, 0.005, 9.636], [-3.103, 5.383, 9.684], [-1.553, 2.688, 9.683], [-4.656, -2.69, 9.683], [-0.002, 0.002, 9.685], [-4.659, -0.888, 10.221], [-6.207, 1.791, 10.218], [-3.116, 1.794, 10.224], [-1.535, 4.488, 10.267], [-1.575, -0.883, 10.268], [-4.657, 4.466, 10.269], [-6.21, -3.586, 10.253], [-0.59, 0.197, 12.814], [-1.009, 3.006, 12.818], [-4.587, -3.41, 12.825], [-3.676, 3.84, 12.839], [-2.537, -1.521, 12.845], [-1.533, 5.55, 12.858], [-3.08, 1.144, 12.907], [-5.71, 2.033, 12.915], [-5.165, -0.684, 12.914], [-3.098, 5.313, 15.048], [-6.203, -3.658, 15.059], [-4.652, 0.828, 15.1], [-2.561, 2.646, 15.097], [-4.125, -1.885, 15.1], [-7.266, 1.732, 15.105], [-5.174, 3.497, 15.163], [-2.078, -0.054, 15.166], [-6.703, -0.967, 15.171], [-4.637, 5.018, 17.348], [-6.198, 0.547, 17.364], [-1.532, 1.442, 17.343], [-6.731, 3.224, 17.354], [-2.064, 4.125, 17.354], [-3.626, -0.364, 17.358], [-2.578, 6.804, 17.36], [-4.119, 2.314, 17.358], [-5.679, -2.169, 17.353], [-4.13, -1.856, 19.564], [-7.236, 1.73, 19.6], [-2.573, 2.614, 19.575], [-5.169, 3.515, 19.575], [-6.721, -0.96, 19.595], [-2.048, -0.053, 19.58], [-3.09, 5.306, 19.581], [-4.642, 0.824, 19.607], [-6.204, -3.65, 19.6], [-2.542, -1.553, 21.751], [-5.673, 2.012, 21.83], [-1.051, 2.942, 21.841], [-4.662, -3.35, 21.774], [-1.549, 5.623, 21.843], [-3.084, 1.114, 21.841], [-3.635, 3.8, 21.78], [-5.198, -0.658, 21.806], [-0.473, 0.251, 21.835]]}, "structure_relaxed_in_r2scan": {"lattice_angstrom": [[-1.553, 8.069, 0.0], [-6.212, -5.38, 0.0], [-1.261, 3.085, 38.43]], "species": ["Al", "Mo", "Mo", "Al", "Al", "Al", "Al", "Mo", "Al", "Al", "Al", "Al", "Al", "Al", "Al", "Al", "N", "N", "N", "N", "N", "N", "N", "Al", "Al", "Al", "Al", "Al", "Al", "Al", "N", "N", "N", "N", "N", "N", "N", "Al", "Al", "Al", "Al", "Al", "Al", "Al", "N", "N", "N", "N", "N", "N", "N", "Al", "Al", "Al", "Al", "Al", "Al", "Al", "N", "N", "N", "N", "N", "N", "N", "Al", "Al", "Al", "Al", "Al", "Al", "Al", "N", "N", "N", "N", "N", "N", "N", "Al", "Al", "Al", "Al", "Al", "Al", "Al", "N", "N", "N", "N", "N", "N", "N", "Al", "Al", "Al", "Al", "Al", "Al", "Al", "N", "N", "N", "N", "N", "N", "N", "Al", "Al", "Al", "Al", "Al", "Al", "Al", "N", "N", "N", "N", "N", "N", "N", "Al", "Al", "Al", "Al", "Al", "Al", "Al", "N", "N", "N", "N", "N", "N", "N", "Al", "Al", "Al", "Al", "Al", "Al", "Al", "Al", "Al", "Al", "Al", "Al", "Al", "Al", "Al", "Al", "Al", "Al", "Al", "Al", "Al", "Al", "Mo", "Mo", "Mo", "Al", "Al", "Al", "Al", "Al", "Al", "Al", "Al", "Al", "Al", "Al", "Al", "Al", "Al", "Al", "Mo", "Mo", "Mo", "Al", "Al", "Al", "Al", "Al", "Al", "Al", "Al", "Al"], "cartesian_positions_angstrom": [[-4.371, 3.204, -14.486], [-3.994, 0.518, -14.414], [-2.244, 4.831, -14.424], [-1.904, 2.136, -14.382], [-5.906, -1.385, -14.343], [-6.54, 1.367, -14.304], [-1.354, -0.473, -14.24], [-5.462, -4.047, -14.24], [-3.307, -2.241, -14.181], [-5.014, 2.294, -12.242], [-1.186, 3.08, -12.216], [-3.072, -0.259, -12.139], [-3.12, 5.633, -12.134], [-6.196, -0.002, -12.089], [-4.715, -2.588, -12.081], [0.044, -0.122, -12.07], [-4.669, 2.67, -10.362], [-1.538, 2.709, -10.341], [-3.12, -0.006, -10.239], [-3.098, 5.364, -10.232], [-4.657, -2.711, -10.187], [-6.208, -0.014, -10.15], [-6.215, -5.358, -10.17], [-3.1, 1.803, -9.745], [-4.651, 4.451, -9.688], [-6.226, -3.576, -9.64], [-6.212, 1.792, -9.651], [-4.656, -0.908, -9.617], [-1.559, -0.898, -9.655], [-1.556, 4.478, -9.637], [-3.101, 1.802, -7.814], [-4.656, 4.463, -7.778], [-6.226, -3.579, -7.747], [-6.201, 1.798, -7.752], [-1.559, 4.474, -7.747], [-4.649, -0.902, -7.731], [-1.555, -0.902, -7.754], [-3.1, 0.01, -7.178], [-4.648, 2.683, -7.17], [-4.654, -2.701, -7.172], [-3.114, 5.374, -7.171], [-1.563, 2.688, -7.16], [0.0, -0.001, -7.174], [-6.21, -0.002, -7.171], [-4.656, -2.696, -5.271], [-6.213, -0.002, -5.27], [-3.104, 0.006, -5.275], [-4.653, 2.686, -5.272], [0.002, -0.002, -5.271], [-1.558, 2.687, -5.266], [-3.109, 5.378, -5.271], [-6.212, -3.588, -4.681], [-1.555, 4.483, -4.68], [-4.657, -0.898, -4.686], [-6.211, 1.792, -4.682], [-1.553, -0.896, -4.683], [-3.106, 1.792, -4.673], [-4.658, 4.48, -4.678], [-6.212, -3.586, -2.781], [-1.553, 4.483, -2.781], [-4.659, -0.897, -2.781], [-6.212, 1.793, -2.781], [-1.553, -0.897, -2.781], [-3.106, 1.793, -2.781], [-4.659, 4.483, -2.781], [-4.659, -2.69, -2.193], [-6.212, 0.0, -2.193], [-3.106, 0.0, -2.193], [-4.659, 2.69, -2.193], [0.0, 0.0, -2.193], [-1.553, 2.69, -2.193], [-3.106, 5.38, -2.193], [-4.659, -2.69, -0.294], [-6.212, 0.0, -0.294], [-3.106, 0.0, -0.294], [-4.659, 2.69, -0.294], [0.0, 0.0, -0.294], [-1.553, 2.69, -0.294], [-3.106, 5.38, -0.294], [-6.212, -3.586, 0.294], [-1.553, 4.483, 0.294], [-4.659, -0.897, 0.294], [-6.212, 1.793, 0.294], [-1.553, -0.897, 0.294], [-3.106, 1.793, 0.294], [-4.659, 4.483, 0.294], [-6.212, -3.586, 2.193], [-1.553, 4.483, 2.193], [-4.659, -0.897, 2.193], [-6.212, 1.793, 2.193], [-1.553, -0.897, 2.193], [-3.106, 1.793, 2.193], [-4.659, 4.483, 2.193], [-4.659, -2.69, 2.781], [-6.212, 0.0, 2.781], [-3.106, 0.0, 2.781], [-4.659, 2.69, 2.781], [0.0, 0.0, 2.781], [-1.553, 2.69, 2.781], [-3.106, 5.38, 2.781], [-4.661, -2.693, 4.68], [-6.214, -0.001, 4.681], [-3.106, -0.003, 4.681], [-4.659, 2.69, 4.681], [-0.002, 0.001, 4.68], [-1.551, 2.688, 4.68], [-3.106, 5.379, 4.678], [-6.212, -3.588, 5.278], [-1.556, 4.48, 5.271], [-4.661, -0.901, 5.267], [-6.215, 1.794, 5.267], [-1.552, -0.899, 5.272], [-3.104, 1.792, 5.266], [-4.659, 4.485, 5.27], [-3.1, 1.792, 7.162], [-4.662, -0.906, 7.165], [-6.218, 1.796, 7.165], [-4.66, 4.487, 7.169], [-1.55, -0.901, 7.172], [-1.557, 4.478, 7.17], [-6.213, -3.589, 7.188], [-4.656, 2.69, 7.741], [-3.109, -0.004, 7.745], [-6.215, -0.001, 7.746], [-1.556, 2.691, 7.771], [-4.656, -2.694, 7.772], [-0.005, -0.005, 7.774], [-3.106, 5.377, 7.775], [-3.118, -0.005, 9.634], [-4.651, 2.686, 9.626], [-6.211, 0.006, 9.636], [-3.102, 5.377, 9.673], [-1.554, 2.69, 9.69], [-4.656, -2.698, 9.694], [-0.007, -0.007, 9.696], [-4.663, -0.891, 10.257], [-6.195, 1.792, 10.254], [-3.118, 1.783, 10.259], [-1.538, 4.494, 10.307], [-1.584, -0.898, 10.31], [-4.644, 4.46, 10.308], [-6.216, -3.59, 10.292], [-0.588, 0.248, 12.872], [-0.99, 3.032, 12.89], [-4.583, -3.39, 12.87], [-3.635, 3.855, 12.837], [-2.553, -1.507, 12.858], [-1.515, 5.614, 12.863], [-3.047, 1.164, 12.882], [-5.681, 2.086, 12.88], [-5.181, -0.664, 12.898], [-3.1, 5.322, 15.09], [-6.208, -3.642, 15.131], [-4.66, 0.842, 15.122], [-2.555, 2.649, 15.152], [-4.12, -1.876, 15.154], [-7.239, 1.738, 15.167], [-5.166, 3.498, 15.167], [-2.084, -0.048, 15.174], [-6.692, -0.948, 15.2], [-4.634, 5.012, 17.378], [-6.193, 0.54, 17.403], [-1.529, 1.434, 17.378], [-6.714, 3.234, 17.387], [-2.058, 4.133, 17.389], [-3.618, -0.354, 17.379], [-2.589, 6.805, 17.379], [-4.122, 2.324, 17.38], [-5.689, -2.157, 17.39], [-4.128, -1.846, 19.606], [-7.233, 1.729, 19.628], [-2.569, 2.623, 19.615], [-5.161, 3.524, 19.606], [-6.718, -0.957, 19.632], [-2.045, -0.053, 19.609], [-3.097, 5.317, 19.62], [-4.633, 0.837, 19.628], [-6.198, -3.649, 19.62], [-2.548, -1.546, 21.808], [-5.65, 2.027, 21.862], [-1.029, 2.944, 21.88], [-4.656, -3.329, 21.819], [-1.561, 5.631, 21.891], [-3.074, 1.124, 21.878], [-3.624, 3.806, 21.834], [-5.193, -0.622, 21.864], [-0.455, 0.268, 21.861]]}}], "notes_on_the_results": {"notes": ["the search could add or remove atoms at the chemical potentials given, as if from a reservoir, and the interface energy includes what that gained; had the two crystals been their only source, with pure elements left over, the same cells would give 1.97 J/m², or less if those elements reacted in turn"]}, "run_times": ["structure search with the learned potential PET-MAD, 3 runs (187 to 243 atoms): 853 to 1,866 s each on 16 vCPUs (AMD EPYC, Intel Xeon).", "r²SCAN relaxation in our DFT code, 2 runs (187 to 205 atoms): 130 to 144 s each on 16 vCPUs (AMD EPYC).", "r²SCAN single point in our DFT code (205 atoms): 715 s on 16 vCPUs (AMD EPYC).", "r²SCAN single point in our DFT code (187 atoms): 92 s on 16 vCPUs (AMD EPYC)."]}